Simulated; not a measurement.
{"formula": "Ba3MnGe2O8", "space_group": "P-3m1", "property": "phonon spectrum", "method": {"name": "harmonic phonons by finite displacements in r²SCAN+U", "program": "Our DFT code for the forces and phonopy 4.13 for the interpolation, with our own scripts for the force constants and sums", "known_error": "In our tests of r²SCAN, 11 of 136 crystals with a measured structure had an imaginary mode, and in 7 crystals whose lowest mode was at 20i to 73i cm⁻¹, VASP's lay within 9 cm⁻¹ of it."}, "notes": ["The force constants are from frozen waves at 6 distinct wavevectors, on a superlattice that is at least 11 Å across.", "Its magnetic state has less symmetry than its space group, as has any distortion that comes with it, which can split modes, and where it makes two kinds of one named point, the softer is listed.", "The LO–TO splitting is from Born charges and ε∞ found by perturbation theory in our DFT code with PBEsol+U, on the crystal as relaxed in PBEsol+U, with a U of 3.9 eV on Mn, so the longitudinal modes and the highest frequency are less sure than the rest.", "The optical frequencies at Γ are without the shift of the longitudinal modes.", "The zone's boundary is listed only where a wave doubles the cell.", "The dispersion's lines are in the reciprocal axes of the conventional cell, and run from Γ up to the wave that doubles the primitive cell. A point with * is interpolated, which is least sure for the lowest branches, and can make a real mode imaginary. At ζ = 0 the longitudinal modes have their shift for that direction. The moments make some equivalent directions unlike. Each line is only one of those, and its indices don't say which.", "A negative frequency is an imaginary one.", "The remaining notes are on the crystal's structure and ground state.", "In our tests on oxides of divalent Mn or Ni, the gap in r²SCAN with a U was mostly too narrow, by up to 1.8 eV.", "r²SCAN+U can choose the wrong magnetic order, or give one to a crystal that really has none."], "caution": "Some of these results are doubtful; see the notes after them.", "structure": {"cell": {"a": 5.784, "c": 7.429}, "sites": [["Ba", "1a", 0, 0, 0], ["Ba", "2d", "1/3", "2/3", 0.3419], ["Mn", "1b", 0, 0, 0.5], ["Ge", "2d", "1/3", "2/3", 0.779], ["O", "2d", "1/3", "2/3", 0.0103], ["O", "6i", 0.1707, 0.8293, 0.6846]], "relaxed_in": "r²SCAN+U (U = 1.7 eV on Mn)", "starting_structure": "a calculated one from the Alexandria database"}, "values": {"has_imaginary_modes": true, "most_imaginary_frequency_cm-1": -61, "most_imaginary_at": "A", "highest_frequency_cm-1": 874, "optical_frequencies_at_gamma_cm-1": [-48, -48, 86, 86, 100, 100, 100, 103, 124, 125, 125, 132, 132, 145, 145, 152, 155, 195, 196, 213, 230, 280, 280, 295, 296, 328, 328, 340, 348, 348, 406, 662, 662, 679, 679, 743, 774, 800, 818], "highest_longitudinal_frequency_at_gamma_cm-1": 870, "frequencies_at_zone_boundary_cm-1": {"A": [-61, -60, 49, 49, 63, 63, 100, 100, 108, 124, 125, 125, 126, 129, 129, 129, 142, 152, 166, 166, 198, 199, 218, 247, 281, 282, 283, 284, 335, 335, 345, 345, 382, 426, 661, 662, 680, 680, 761, 771, 804, 874], "M": [-10, 30, 36, 73, 76, 85, 91, 92, 92, 106, 111, 121, 132, 147, 159, 170, 177, 182, 182, 191, 199, 208, 212, 216, 264, 285, 292, 313, 321, 355, 359, 373, 391, 402, 663, 679, 700, 728, 745, 778, 803, 809], "L": [30, 50, 65, 81, 85, 90, 94, 106, 113, 117, 121, 129, 134, 137, 152, 166, 168, 182, 186, 192, 197, 206, 209, 210, 275, 281, 293, 330, 336, 337, 344, 345, 395, 407, 662, 680, 706, 723, 736, 773, 814, 822]}, "dispersion_cm-1": {"(ζ, 0, 0)": {"ζ = 0": [-48, 0, 0, 0, 32, 86, 86, 100, 100, 103, 106, 124, 125, 125, 132, 145, 145, 152, 154, 155, 196, 213, 230, 243, 280, 281, 295, 296, 328, 340, 348, 348, 390, 406, 662, 662, 679, 742, 743, 774, 800, 818], "ζ = 1/4*": [-37, 35, 40, 57, 67, 85, 89, 93, 99, 102, 112, 125, 130, 140, 140, 152, 156, 167, 169, 182, 197, 201, 214, 236, 271, 284, 296, 303, 324, 344, 352, 368, 392, 401, 662, 678, 679, 738, 743, 776, 800, 814], "ζ = 1/2": [-10, 30, 36, 73, 76, 85, 91, 92, 92, 106, 111, 121, 132, 147, 159, 170, 177, 182, 182, 191, 199, 208, 212, 216, 264, 285, 292, 313, 321, 355, 359, 373, 391, 402, 663, 679, 700, 728, 745, 778, 803, 809]}, "(ζ, ζ, 0)": {"ζ = 0": [-48, 0, 0, 0, 32, 86, 86, 100, 100, 103, 106, 124, 125, 125, 132, 145, 145, 152, 154, 155, 196, 213, 230, 243, 280, 281, 295, 296, 328, 340, 348, 348, 390, 406, 662, 662, 679, 742, 743, 774, 800, 818], "ζ = 1/3*": [-27, 33, 33, 78, 78, 78, 90, 93, 93, 110, 127, 127, 158, 163, 163, 166, 170, 170, 177, 184, 192, 192, 226, 226, 272, 282, 282, 325, 326, 355, 355, 372, 396, 396, 673, 673, 703, 735, 735, 778, 805, 805], "ζ = 1/2": [-10, 30, 36, 73, 76, 85, 91, 92, 92, 106, 111, 121, 132, 147, 159, 170, 177, 182, 182, 191, 199, 208, 212, 216, 264, 285, 292, 313, 321, 355, 359, 373, 391, 402, 663, 679, 700, 728, 745, 778, 803, 809]}, "(0, 0, ζ)": {"ζ = 0": [-48, -48, 0, 0, 0, 86, 86, 100, 100, 103, 107, 124, 125, 125, 132, 132, 145, 145, 152, 177, 195, 196, 213, 271, 280, 280, 295, 296, 328, 328, 348, 348, 406, 407, 662, 662, 679, 679, 759, 774, 800, 870], "ζ = 1/4*": [-55, -55, 28, 28, 68, 78, 78, 99, 99, 114, 116, 124, 124, 124, 131, 131, 152, 157, 157, 165, 197, 197, 215, 261, 280, 280, 290, 290, 332, 332, 346, 346, 390, 421, 662, 662, 679, 680, 760, 773, 802, 872], "ζ = 1/2": [-61, -60, 49, 49, 63, 63, 100, 100, 108, 124, 125, 125, 126, 129, 129, 129, 142, 152, 166, 166, 198, 199, 218, 247, 281, 282, 283, 284, 335, 335, 345, 345, 382, 426, 661, 662, 680, 680, 761, 771, 804, 874]}}, "density_of_states": {"bin_width_cm-1": 50, "percent_of_modes": [4, 13, 17, 15, 7, 7, 8, 6, 2, 0, 0, 0, 0, 7, 5, 3, 4, 0], "percent_imaginary": 1.7}, "mean_frequency_cm-1": null, "zero_point_energy_meV_per_atom": null, "vibrational_entropy_J_per_K_mol_atoms": null, "isochoric_heat_capacity_J_per_K_mol_atoms": null}, "ground_state": {"method": "r²SCAN+U", "program": "our DFT code", "energy_above_hull_meV_per_atom": 4, "magnetic_order": "antiferromagnetic"}, "notes_on_the_results": {"notes": ["There are imaginary modes at 4 of the 6 wavevectors that were calculated. The lowest calculated mode is 61i cm⁻¹ at A. It has 61% of its kinetic energy on O and 38% on Ba, and moves the atoms mostly perpendicular to c. O moves furthest. So the crystal would distort at 0 K, unless zero-point motion prevents it. Heat can make such a structure stable, which harmonic phonons can't show.", "The sums over the modes don't count as values, since they need every mode to be real. With every imaginary mode, which is 1.7% of all, taken as a real one of the same size, the sums over the zone give a mean frequency of 294 cm⁻¹, a zero-point energy of 54.7 meV per atom, and at 298 K an entropy of 27.4 and a heat capacity of 20.3 J/(K·mol of atoms). The lowest gap in the spectrum runs from 426 to 661 cm⁻¹.", "The forces are those of its calculated antiferromagnetic order at 0 K."]}, "run_times": {"this_property": ["Our DFT code, r²SCAN+U single point, 117 runs (spin-polarised): from 13 s (28 atoms, 32 k-points) to 1.7 min (56 atoms, 16 k-points) on 16 vCPUs, summing to 82 min.", "Our DFT code, PBEsol+U single point (28 atoms, 24 k-points, spin-polarised): 26 s on 4 vCPUs (AMD EPYC).", "Our DFT code, PBEsol+U single point (28 atoms, 108 k-points, spin-polarised): 25 s on 16 vCPUs (AMD EPYC).", "Our DFT code, PBEsol+U relaxation (28 atoms, 24 k-points, spin-polarised, 6 steps): 14 s on 16 vCPUs (AMD EPYC).", "Our DFT code, PBEsol+U single point with band energies, 2 runs (28 atoms, 108 k-points, spin-polarised): 28 s (bands at 20 k-points) and 47 s (bands at 74 k-points) on 16 vCPUs (AMD EPYC).", "Our DFT code, PBEsol+U DFPT permittivity and Born charges with their ground state (28 atoms, 24 k-points, further k-points of its own for the field's response, spin-polarised): 73 s on 16 vCPUs (AMD EPYC).", "phonopy, phonon spectrum and thermal properties from given force constants (14 atoms): 7 s on 4 vCPUs (AMD EPYC).", "phonopy, phonon density of states from given force constants (14 atoms): 3 s on 4 vCPUs (AMD EPYC).", "phonopy, phonon dispersion from given force constants (14 atoms): 1 s on 4 vCPUs (AMD EPYC).", "Together these used 23 vCPU-hours."]}}